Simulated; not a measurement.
{"formula": "CaCuF4", "space_group": "Cmc2_1", "property": "band gap", "method": {"name": "HSE06, without phonons or spin–orbit coupling", "program": "dft", "known_error": "In our tests on 44 magnetic insulators of 3d metals, HSE06 missed the measured gap, mostly an edge of absorption, by 0.7 eV on average, and was usually too wide."}, "notes": ["Whether the gap is direct is judged in the zone of the magnetic cell, which is twice as large as the crystal's primitive cell and folds its bands.", "Excitations within a partly filled d shell can absorb light far below this gap.", "The remaining notes are on the crystal's structure and ground state.", "r²SCAN can choose the wrong magnetic order, or give one to a crystal that really has none."], "structure": {"cell": {"a": 3.777, "b": 15.138, "c": 5.396}, "sites": [["Ca", "4a", 0, 0.1691, 0], ["Cu", "4a", 0, 0.4143, 0.0553], ["F", "4a", 0, 0.1004, 0.5858], ["F", "4a", 0, 0.2811, 0.2862], ["F", "4a", 0, 0.3485, 0.7578], ["F", "4a", 0, 0.4566, 0.3843]], "relaxed_in": "r²SCAN", "starting_structure": "a calculated one from the Open Quantum Materials Database"}, "values": {"band_gap_eV": 4.8, "gap_type": "indirect, but nearly direct", "least_direct_gap_eV": 4.81, "sizes_of_the_largest_moments_within_atomic_spheres_μB": {"Cu": 0.82}}, "ground_state": {"method": "r²SCAN", "program": "dft", "energy_above_hull_meV_per_atom": 92, "band_gap_eV": 1.44, "magnetic_order": "antiferromagnetic"}, "notes_on_the_results": {"notes": ["The remaining notes are on the crystal's structure and ground state.", "The crystal lies 92 meV per atom above another structure of this formula, a measured one (COD 1534090) in space group I4/mcm."]}, "run_times": {"this_property": ["HSE06 single point with band energies (24 atoms, 24 k-points, bands at 4 k-points, spin-polarised): 72 s on 16 vCPUs (Intel Xeon)."]}}